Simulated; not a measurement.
{"formula": "CsAlVO(PO4)2·H2O", "space_group": "P2_1/c", "property": "altermagnetism and spin splitting", "method": {"name": "r²SCAN+U (U = 1 eV on V)", "program": "dft", "known_error": "Its classing of a given order agreed with a second analysis for all 137 antiferromagnets in our tests, so it is as sure as the calculated order and structure."}, "notes": ["These values belong to the calculated collinear order, which may well not be the real one, and another order would have others.", "The remaining notes are on the crystal's structure and ground state.", "r²SCAN+U can choose the wrong magnetic order, or give one to a crystal that really has none.", "A U can give moments to a compound with one d electron that really has none, as it does the metal SrVO₃, and VO₂, whose ions really pair."], "caution": "Some of these results are doubtful; see the notes after them.", "values": {"is_altermagnet": false, "largest_spin_moment_within_a_sphere_μB": 0.72, "best_other_order_less_best_altermagnet_meV_per_magnetic_atom": -0.3}, "structure": {"cell": {"a": 8.033, "b": 8.102, "c": 14.22, "beta": 106.65}, "sites": [["Cs", "4e", 0.171, 0.03, 0.2909], ["Al", "4e", 0.2148, 0.0354, 0.9673], ["V", "4e", 0.2868, 0.5538, 0.1418], ["H", "4e", 0.4751, 0.1462, 0.4989], ["H", "4e", 0.4728, 0.2238, 0.5989], ["P", "4e", 0.0063, 0.2229, 0.5406], ["P", "4e", 0.4975, 0.1074, 0.8542], ["O", "4e", 0.0621, 0.6185, 0.4213], ["O", "4e", 0.1011, 0.2205, 0.9654], ["O", "4e", 0.1343, 0.1451, 0.6303], ["O", "4e", 0.1465, 0.6109, 0.0064], ["O", "4e", 0.206, 0.6718, 0.2067], ["O", "4e", 0.3389, 0.0547, 0.8872], ["O", "4e", 0.3441, 0.5045, 0.5864], ["O", "4e", 0.4594, 0.1215, 0.5629], ["O", "4e", 0.4671, 0.0684, 0.7466], ["O", "4e", 0.4728, 0.7088, 0.122]], "relaxed_in": "r²SCAN+U (U = 1 eV on V)", "starting_structure": "a calculated one from the Materials Project"}, "ground_state": {"method": "r²SCAN+U", "program": "dft", "energy_above_hull_meV_per_atom": 0, "magnetic_order": "antiferromagnetic", "kind_of_order_is_decided_in_this_method": false}, "notes_on_the_results": {"notes": ["In the calculated order, spins are opposed in all of the V–V pairs at 5.25 Å and in all at 5.62 Å. The real crystal's pattern can be another.", "It isn't an altermagnet, since an inversion takes one spin's atoms to the other's, which makes the two spins' bands the same at every k-point. Of the orders that were searched, the best altermagnet lies within 0.5 meV per V of it, which is too close to rank. That compares the best order of each sort on the structure and k-points of the search's rougher runs, and so leaves out what each gains by relaxing.", "The remaining notes are on the crystal's structure and ground state.", "The magnetic order is undecided, since the lowest states are too close to rank with confidence.", "The gap depends on the order: in r²SCAN+U and on the same k-points, another state, with a net moment of 0.5 μB per formula unit, has a gap that is 0.11 eV narrower."]}}